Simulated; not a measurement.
{"formula": "V4CuGaC2", "space_group": "P-6m2", "property": "electric field gradients and quadrupole couplings", "method": {"name": "r²SCAN", "program": "dft", "known_error": "In our tests on 74 crystals, 83 quadrupole couplings of various elements lay typically 10% from the measured ones, and within 25% four times in five, though small ones can be far off."}, "notes": ["The gradients are for atoms at rest. Vzz is the tensor's principal value of largest size. A coupling is the size of eQVzz/h, for the isotope's tabulated quadrupole moment Q (Stone, IAEA, INDC(NDS)-0833, 2021). A site's number counts its element's sites in the structure's order."], "caution": "Some of these results are doubtful; see the notes after them.", "values": {"sites": {"V1": {"Vzz_1e21_V_per_m2": 1.16, "asymmetry": 0.0, "isotope": "51V", "quadrupole_coupling_size_MHz": 1.46, "highest_NQR_line_MHz": 0.312}, "V2": {"Vzz_1e21_V_per_m2": 2.48, "asymmetry": 0.0, "isotope": "51V", "quadrupole_coupling_size_MHz": 3.12, "highest_NQR_line_MHz": 0.668}, "Cu": {"Vzz_1e21_V_per_m2": -4.17, "asymmetry": 0.0, "Vzz_axis": "along c", "isotope": "63Cu", "quadrupole_coupling_size_MHz": 22.2, "highest_NQR_line_MHz": 11.1}, "Ga": {"Vzz_1e21_V_per_m2": -13.0, "asymmetry": 0.0, "isotope": "69Ga", "quadrupole_coupling_size_MHz": 53.8, "highest_NQR_line_MHz": 26.9}, "C": {"Vzz_1e21_V_per_m2": 0.09, "asymmetry": 0.0}}}, "structure": {"cell": {"a": 2.892, "c": 12.738}, "sites": [["V", "2g", 0, 0, 0.3343], ["V", "2h", "1/3", "2/3", 0.161], ["Cu", "1a", 0, 0, 0], ["Ga", "1d", "1/3", "2/3", 0.5], ["C", "2i", "2/3", "1/3", 0.2464]], "relaxed_in": "r²SCAN", "starting_structure": "a calculated one from the Open Quantum Materials Database"}, "ground_state": {"method": "r²SCAN", "program": "dft", "energy_above_hull_meV_per_atom": 78, "magnetic_order": "none"}, "notes_on_the_results": {"notes": ["By Löwdin's projections, Cu's d orbitals hold 9.66 electrons, and dxy + dx²−y² − (dxz + dyz)/2 − dz² is +0.04, with z along the axis of Vzz. These counts move charge from anions to cations, so they compare only between sites with like neighbours, and to about 0.03 electron. A positive imbalance makes Vzz more positive, but uneven p orbitals, which aren't counted, often outweigh it.", "At V1, V2, Ga and C, a coarser mesh of k-points may change the gradient by up to a quarter, or by 0.04 × 10²¹ V/m² where it is small."]}, "run_times": {"this_property": ["r²SCAN single point with electric field gradients (8 atoms, 5,488 k-points): 19 s on 16 vCPUs (AMD EPYC).", "r²SCAN single point with electric field gradients (8 atoms, 2,420 k-points): 42 s on 4 vCPUs (AMD EPYC).", "r²SCAN single point (8 atoms, 1,156 k-points): 35 s on 4 vCPUs (AMD EPYC).", "Together these used 10 vCPU-minutes."]}}